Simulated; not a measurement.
{"formula": "Na2Te2O5", "space_group": "C2/c", "property": "point defect", "of": {"defect": "Nb on Te's site", "site": ["Te", "8f", 0.06, 0.4954, 0.1779]}, "method": {"name": "HSE06 supercell at one k-point, with the atoms held where r²SCAN left them after a search in PBEsol, and corrected for its size", "program": "VASP 6.6.1, with our DFT code for the band gap and the permittivities, and pydefect 0.10.1 for the correction"}, "notes": ["Charges from +1 to −1 were calculated, in a supercell of 72 atoms whose images lie 9.8 Å apart. There, at one mean-value k-point, away from Γ, VASP relaxed eleven defect structures with PBEsol, and then, with r²SCAN, the best at each charge that the defect held. A relaxation stops, often at its first step in the second functional, once it is predicted to gain under 4 meV more in the first or 8 meV in the second, and that gain is counted. One that runs out of steps may have up to 50 meV left. The size correction (after Kumagai and Oba) uses a static permittivity of 6 to 40 by axis. Of two sites it is on the one that is lowest at a charge of +1, by 0.40 eV in PBEsol. Its other charges were started only there, and on another site its levels may differ.", "Where Nb has a partly filled d or f shell, its levels are less sure, since its structures and spins come from semilocal functionals, and a hybrid too can misplace such a shell.", "Each charge's spin was chosen at a k-point that splits degenerate levels, and in PBEsol unless another came close there, so a higher one may be the true one. Only the nearest neighbours are listed, so longer bonds may be left out.", "The remaining notes are on the crystal's structure and ground state.", "The gap in r²SCAN is typically 20 to 30% too narrow, by our tests."], "caution": "Some of these results are doubtful; see the notes after them.", "values": {"host_band_gap_eV": 4.09, "stable_charges": [1, 0, -1], "transition_levels": [{"charges": "+1/0", "above_valence_band_eV": 2.17, "below_conduction_band_eV": 1.91}, {"charges": "0/-1", "above_valence_band_eV": 2.42, "below_conduction_band_eV": 1.67}]}, "structure": {"cell": {"a": 23.513, "b": 4.894, "c": 9.741, "beta": 102.63}, "sites": [["Na", "8f", 0.0511, 0.0174, 0.4111], ["Na", "8f", 0.1709, 0.0068, 0.706], ["Te", "8f", 0.06, 0.4954, 0.1779], ["Te", "8f", 0.1896, 0.4114, 0.4537], ["O", "8f", 0.046, 0.47, 0.861], ["O", "8f", 0.0523, 0.1194, 0.1549], ["O", "8f", 0.1459, 0.4958, 0.248], ["O", "8f", 0.1475, 0.0989, 0.4621], ["O", "8f", 0.2469, 0.252, 0.3654]], "relaxed_in": "r²SCAN", "starting_structure": "a measured one from the Crystallography Open Database"}, "ground_state": {"method": "r²SCAN", "program": "our DFT code", "energy_above_hull_meV_per_atom": 0, "magnetic_order": "none"}, "notes_on_the_results": {"notes": ["VASP then ran HSE06 on three of the defect's structures and on the perfect cell, with the atoms held. Those are the states that were stable in r²SCAN or might become so, with any other spin that lay lowest in PBEsol but that neither of the two could hold, and the hybrid hasn't tested any other charge. The valence-band top is the perfect cell's highest level, moved by r²SCAN's step from its k-point to the true top, and the gap of 4.1 eV is HSE06's by our DFT code. These values leave out spin–orbit coupling, which narrows the ground state's gap by 0.04 eV.", "As the Fermi level rises through the gap, the defect's charge goes from +1 to 0, then −1. (+1/0) lies 2.17 eV above the valence-band top and 1.91 eV below the conduction-band bottom. (0/−1) lies 2.42 eV above the valence-band top and 1.67 eV below the conduction-band bottom.", "Counting from the valence-band top, the study from r²SCAN's energies, in the same gap, has (+1/0) at 2.04 eV; (0/−1) at 2.39 eV.", "At a charge of +1, it has 4 O at 1.82 to 2.19 Å, where Te had 3 O at 1.86 to 1.99 Å, and lies 0.3 Å off the site. At a charge of 0, with one unpaired electron and 59% of the atoms' spin on one Te, it has 4 O at 1.83 to 1.99 Å, where Te had 3 O at 1.86 to 1.99 Å, and lies 0.3 Å off the site, and one O atom has moved 1.2 Å towards the defect's site. At a charge of −1, it has 4 O at 1.83 to 1.97 Å, where Te had 3 O at 1.86 to 1.99 Å, and lies 0.3 Å off the site, and one O atom has moved 1.4 Å towards the defect's site.", "At a charge of +1, HSE06 leaves a force of 1.2 eV/Å, net of any in the perfect cell, on an atom, so that state might gain up to some tenths of an eV by relaxing.", "HSE06 often makes so wide a gap too narrow, by a few tenths of an eV or, in the widest, by over 2 eV, so levels may lie further from one edge or both than is given, and one just inside the true gap may be missed."], "on_the_method": {"known_error": "Twenty donors' levels were 0.13 eV from measured ones on average, but the eight deeper than 0.1 eV were 0.3 off and the worst 1.2."}}, "run_times": {"this_property": ["Our DFT code, r²SCAN single point (36 atoms, 25 k-points): 34 s on 4 vCPUs (Intel Xeon Platinum 8259CL).", "Our DFT code, HSE06 single point with band energies (36 atoms, 10 k-points, bands at 4 k-points): 4.7 min on 16 vCPUs (Intel Xeon).", "Our DFT code, r²SCAN single point with band energies (36 atoms, 36 k-points, bands at 4 k-points): 36 s on 4 vCPUs (Intel Xeon 6975P-C).", "Our DFT code, r²SCAN DFPT Γ-point phonons, permittivity and Born charges with their ground state (36 atoms, 25 k-points, further k-points of its own for the field's response): 8 s on one H100 GPU.", "pydefect, finite-size charge corrections, 12 runs: 2 to 4 s each on 4 vCPUs (AMD EPYC), summing to 35 s.", "Its runs, timed or not, include those on the perfect crystal, and the semilocal search for the defect's structures."]}}